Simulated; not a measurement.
{"material": "amorphous SiO₂/largely crystalline HfO₂ with an oxide layer of 75% Lu and 25% Be", "family": "dipole layers between amorphous silica and largely crystalline hafnia", "design": {"dopant": "Lu", "codopant": "Be", "share": 25}, "added_cations_1e14_per_cm2": {"Be": 1.81, "Lu": 5.44}, "method": "Learned potentials made this structure. NEP89 quenched the two films, and PET-MAD relaxed them, and then, with every mass set to 25 u, melted the middle of the stack at 5000 K, held it at 3200 K for 4.5 ps, cooled it to 1400 K in 9 ps and then to 100 K, and relaxed it. r²SCAN at 500 eV (PAW, Γ point, dipole correction) then relaxed it for up to 12 steps, towards 0.12 eV/Å. Atoms tagged 0 stayed where the potentials put them, and those tagged 2 moved as one body. The undoped stacks' and crystalline oxides' values were calculated beforehand in the DFT code, with the same PAW files. A threshold shift is the vacuum step of a blank, which is the same stack with a layer of HfO₂, less this stack's.", "check_against_measurements": "This method missed its check: for six elements, differences between mean shifts were 0.32 V off, where 0.25 was allowed and predicting no change gives 0.44. That supports a large change's direction, and not its size. The other quantities are unchecked. No measured shift was compared for Be. No measured shift was compared for Lu.", "limits": "There is no silicon channel, gate metal or fixed charge, and the layer was put at the interface by hand. The potentials have no explicit long-range electrostatics. PET-MAD's energies favour large dipoles more than r²SCAN's do, so it probably exaggerates differences between layers. The slab's free faces can set its gap. The melt's height is fixed by an assumed volume for each oxide, which the added thickness mostly repeats.", "note": "This is one small glass. Its step scatters from glass to glass by 0.6 to 1.2 V, depending on the layer, so only the mean of many is a prediction. A state's shares are as the DFT code divides it among the atoms, and another division would give other shares.", "zero_of_the_shifts": "The blank only adds HfO₂ to HfO₂, which should shift nothing, yet its vacuum step lies 0.26 ± 0.05 V from that of the stack with no layer, for an unknown cause. So the zero of these shifts is unsure by about that much, and those from the blank were mostly more negative than the measured ones. This layer's mean shift is negative from the blank and positive from the stack with no layer, so the calculation doesn't show which way it moves a threshold.", "threshold_shift_of_all_cells_V": {"mean": -0.246, "standard_error": 0.077, "cells": 128, "mean_from_the_stack_with_no_layer": 0.019}, "r2SCAN": {"vacuum_step_hafnia_less_silica_eV": -2.144, "slab_gap_eV": 3.738, "highest_filled_state_shares": {"O": 0.9, "Si": 0.01, "Hf": 0.02, "Lu": 0.07, "Be": 0.01}, "lowest_empty_state_shares": {"O": 0.42, "Si": 0.0, "Hf": 0.58, "Lu": 0.0, "Be": 0.0}, "threshold_shift_V": 0.806, "largest_force_left_eV_per_angstrom": 0.079, "dopants": {"Be": {"effective_coordination_number": 3.46, "oxygen_bond_angstrom": 1.603, "share_of_its_oxygens_on_Si": 0.14, "share_of_its_oxygens_on_Hf": 0.71}, "Lu": {"effective_coordination_number": 5.32, "oxygen_bond_angstrom": 2.223, "share_of_its_oxygens_on_Si": 0.41, "share_of_its_oxygens_on_Hf": 0.67}}, "Si_O_Si_bridges": 40, "oxygens_on_one_Si": 16, "O_O_bonds": 0}, "structure_from_the_learned_potentials": {"cell_angstrom": [10.5, 10.5, 29.0], "elements": "O Si O O O O Si O O O Si O O O Si O O Si O Si O Si O O O Si O Si Si O Si Si O O O O Si O O O O O Si O O O O O Si Si Si Si O O O O O O O O Si O O Si Si Si O O Si O Si O Hf O O O Hf Hf Hf O O O Hf Hf O O O Hf Hf O O Hf O O O O Hf O O Hf Hf Hf O O O O O O Hf O Hf O O O O O Hf O Hf Hf O Hf O Hf O O O O O O Hf O Hf O O O O O Hf Hf O O O O Lu O Be O Be Lu O O O O Lu Lu O Lu Lu O O O O", "tags": "1010111101100101101110101000101111011100001000010010101001000001011011002222222111221221121211111221122211222111212121212121212122112212121112111111111111111111111", "positions_angstrom": [[5.306, 0.557, 13.769], [9.276, 6.598, 8.932], [4.303, 7.65, 10.658], [2.996, 5.014, 5.215], [4.313, 10.015, 11.596], [7.541, 9.66, 13.958], [8.229, 6.117, 11.964], [0.276, 9.507, 11.567], [1.563, 6.036, 6.946], [8.772, 6.331, 10.447], [9.958, 0.345, 11.17], [9.256, 2.443, 7.5], [2.486, 1.594, 8.939], [5.599, 7.837, 13.739], [8.118, 1.306, 7.388], [6.536, 0.897, 11.403], [3.636, 6.17, 14.714], [5.619, 5.34, 8.486], [6.142, 9.498, 9.727], [4.593, 9.151, 10.222], [6.6, 5.975, 12.038], [3.418, 9.474, 7.469], [4.265, 2.118, 11.825], [8.483, 7.932, 8.414], [5.708, 1.933, 17.47], [4.455, 5.193, 5.918], [5.246, 6.572, 5.556], [1.819, 4.564, 6.282], [6.646, 0.346, 14.652], [4.248, 5.209, 7.576], [1.267, 10.211, 18.159], [1.4, 2.491, 9.763], [7.394, 7.176, 15.315], [9.516, 1.119, 12.545], [0.328, 7.123, 8.878], [8.36, 7.603, 12.747], [7.746, 10.331, 17.29], [2.136, 3.321, 10.968], [0.644, 3.569, 8.787], [4.739, 2.2, 7.632], [10.146, 8.079, 6.504], [4.772, 8.794, 6.893], [7.203, 8.043, 13.968], [6.522, 4.073, 7.967], [7.016, 1.912, 6.354], [3.622, 9.763, 9.072], [6.17, 6.789, 8.014], [8.662, 10.298, 10.373], [5.922, 2.996, 6.876], [5.887, 7.631, 6.64], [7.143, 0.24, 10.045], [8.675, 8.676, 6.988], [0.853, 10.46, 16.62], [8.685, 10.321, 7.037], [0.299, 1.44, 10.324], [0.257, 4.085, 6.179], [2.465, 3.141, 6.804], [6.576, 10.236, 16.18], [2.119, 8.528, 7.322], [7.323, 1.287, 8.803], [10.026, 3.853, 7.633], [3.101, 0.407, 6.736], [5.366, 3.873, 5.616], [5.839, 4.6, 11.555], [0.922, 7.451, 7.385], [5.102, 0.8, 12.165], [6.766, 3.443, 12.098], [9.201, 5.213, 8.033], [3.24, 3.315, 12.182], [5.497, 4.964, 10.02], [3.167, 1.871, 7.484], [7.318, 8.254, 6.15], [9.678, 2.714, 22.255], [8.323, 9.718, 23.716], [3.072, 6.214, 23.726], [8.323, 6.214, 23.717], [9.691, 6.213, 22.249], [7.022, 4.462, 23.355], [9.691, 9.715, 22.247], [1.685, 5.836, 19.373], [7.091, 10.259, 18.801], [7.095, 6.867, 19.353], [1.776, 7.964, 23.356], [7.028, 7.965, 23.347], [8.452, 4.1, 15.274], [8.264, 0.978, 21.766], [5.873, 2.716, 23.784], [8.795, 1.116, 19.619], [5.406, 7.916, 19.488], [3.015, 4.456, 21.775], [9.438, 5.908, 20.092], [1.768, 0.966, 23.363], [5.533, 4.427, 15.821], [4.873, 9.795, 20.107], [7.925, 4.268, 17.946], [5.483, 4.422, 19.139], [0.038, 8.511, 16.179], [0.621, 2.714, 23.785], [5.544, 4.462, 21.971], [9.868, 5.424, 15.823], [0.17, 4.588, 19.179], [4.439, 6.214, 22.253], [0.295, 4.462, 21.972], [5.883, 6.219, 23.775], [10.211, 1.928, 14.76], [7.276, 1.83, 14.83], [3.027, 7.966, 21.771], [5.542, 0.968, 21.971], [4.426, 2.716, 22.262], [1.778, 3.334, 19.474], [2.148, 1.523, 20.006], [4.246, 6.432, 20.124], [5.884, 9.713, 23.777], [8.789, 9.095, 17.239], [5.554, 7.966, 21.959], [9.698, 2.87, 20.137], [7.021, 0.967, 23.354], [7.079, 2.321, 19.867], [4.438, 9.716, 22.255], [0.087, 8.175, 13.012], [3.064, 2.717, 23.744], [3.503, 4.591, 19.389], [8.265, 4.455, 21.767], [6.925, 3.257, 16.474], [0.631, 6.218, 23.78], [9.433, 9.78, 20.161], [3.072, 9.717, 23.727], [4.049, 2.429, 20.049], [0.295, 0.969, 21.972], [3.014, 0.978, 21.776], [7.278, 4.651, 19.709], [1.24, 5.254, 15.228], [1.77, 4.461, 23.362], [8.315, 2.716, 23.735], [10.001, 7.2, 14.759], [0.305, 7.965, 21.962], [3.361, 5.178, 17.509], [8.278, 7.966, 21.762], [5.564, 1.218, 19.25], [0.354, 2.054, 16.576], [4.67, 7.732, 17.668], [0.631, 9.712, 23.778], [0.428, 0.961, 18.877], [4.268, 4.698, 12.15], [3.112, 4.06, 15.525], [2.737, 0.145, 18.7], [10.158, 0.671, 13.904], [9.994, 6.711, 17.385], [2.088, 6.614, 14.778], [5.379, 6.576, 15.842], [10.455, 3.946, 17.299], [2.177, 2.465, 16.545], [9.1, 5.014, 12.702], [1.856, 7.335, 13.214], [3.977, 6.994, 12.631], [8.486, 3.044, 13.348], [1.866, 7.736, 15.986], [9.098, 7.835, 19.176], [2.53, 7.133, 17.889], [0.903, 8.668, 18.399], [10.48, 9.671, 14.314], [8.624, 1.237, 17.448], [2.686, 3.244, 13.639]]}, "structure_after_r2SCAN": {"cell_angstrom": [10.5, 10.5, 29.0], "elements": "O Si O O O O Si O O O Si O O O Si O O Si O Si O Si O O O Si O Si Si O Si Si O O O O Si O O O O O Si O O O O O Si Si Si Si O O O O O O O O Si O O Si Si Si O O Si O Si O Hf O O O Hf Hf Hf O O O Hf Hf O O O Hf Hf O O Hf O O O O Hf O O Hf Hf Hf O O O O O O Hf O Hf O O O O O Hf O Hf Hf O Hf O Hf O O O O O O Hf O Hf O O O O O Hf Hf O O O O Lu O Be O Be Lu O O O O Lu Lu O Lu Lu O O O O", "tags": "1010111101100101101110101000101111011100001000010010101001000001011011002222222111221221121211111221122211222111212121212121212122112212121112111111111111111111111", "positions_angstrom": [[5.331, 0.634, 13.769], [9.276, 6.598, 8.932], [4.316, 7.702, 10.664], [2.996, 5.014, 5.215], [4.294, 10.09, 11.596], [7.617, 9.821, 14.061], [8.21, 6.295, 11.967], [0.3, 9.636, 11.517], [1.563, 6.036, 6.946], [8.736, 6.379, 10.437], [9.945, 0.452, 11.153], [9.256, 2.443, 7.5], [2.486, 1.594, 8.939], [5.663, 8.025, 13.803], [8.118, 1.306, 7.388], [6.483, 1.012, 11.374], [3.618, 6.505, 14.737], [5.619, 5.34, 8.486], [6.145, 9.533, 9.765], [4.596, 9.201, 10.232], [6.58, 6.123, 12.049], [3.418, 9.474, 7.469], [4.211, 2.202, 11.948], [8.483, 7.932, 8.414], [5.71, 2.363, 17.394], [4.455, 5.193, 5.918], [5.246, 6.572, 5.556], [1.819, 4.564, 6.282], [6.692, 0.559, 14.631], [4.248, 5.209, 7.576], [1.223, 10.784, 18.111], [1.424, 2.524, 9.76], [7.47, 7.265, 15.33], [9.53, 1.265, 12.509], [0.328, 7.123, 8.878], [8.343, 7.791, 12.728], [7.751, 10.792, 17.273], [2.152, 3.38, 10.958], [0.644, 3.569, 8.787], [4.739, 2.2, 7.632], [10.146, 8.079, 6.504], [4.772, 8.794, 6.893], [7.269, 8.203, 14.014], [6.522, 4.073, 7.967], [7.016, 1.912, 6.354], [3.622, 9.763, 9.072], [6.17, 6.789, 8.014], [8.633, 10.361, 10.426], [5.922, 2.996, 6.876], [5.887, 7.631, 6.64], [7.122, 0.29, 10.067], [8.675, 8.676, 6.988], [0.823, 10.954, 16.562], [8.685, 10.321, 7.037], [0.287, 1.509, 10.286], [0.257, 4.085, 6.179], [2.465, 3.141, 6.804], [6.567, 10.601, 16.2], [2.119, 8.528, 7.322], [7.323, 1.287, 8.803], [10.026, 3.853, 7.633], [3.101, 0.407, 6.736], [5.366, 3.873, 5.616], [5.86, 4.722, 11.568], [0.922, 7.451, 7.385], [5.078, 0.881, 12.175], [6.819, 3.588, 12.095], [9.201, 5.213, 8.033], [3.227, 3.457, 12.2], [5.515, 5.013, 10.025], [3.167, 1.871, 7.484], [7.318, 8.254, 6.15], [9.72, 3.426, 22.145], [8.365, 10.43, 23.605], [3.114, 6.926, 23.615], [8.365, 6.925, 23.606], [9.733, 6.925, 22.138], [7.063, 5.173, 23.244], [9.732, 10.427, 22.136], [1.8, 6.502, 19.26], [7.115, 10.746, 18.79], [7.169, 7.464, 19.272], [1.818, 8.675, 23.245], [7.07, 8.676, 23.236], [8.538, 4.311, 15.218], [8.306, 1.69, 21.655], [5.915, 3.428, 23.673], [8.852, 1.815, 19.51], [5.531, 8.589, 19.386], [3.056, 5.168, 21.664], [9.53, 6.579, 20.035], [1.81, 1.678, 23.252], [5.5, 4.707, 15.69], [4.872, 10.454, 20.029], [7.835, 4.867, 17.718], [5.534, 5.084, 19.117], [0.086, 8.966, 16.141], [0.662, 3.426, 23.674], [5.585, 5.173, 21.86], [9.753, 5.844, 15.816], [0.23, 5.327, 18.998], [4.48, 6.926, 22.142], [0.337, 5.173, 21.862], [5.925, 6.931, 23.665], [10.302, 2.234, 14.637], [7.3, 2.061, 14.73], [3.069, 8.678, 21.66], [5.584, 1.68, 21.86], [4.468, 3.427, 22.151], [1.8, 4.016, 19.39], [2.207, 2.196, 19.856], [4.309, 7.139, 20.005], [5.926, 10.424, 23.666], [8.821, 9.579, 17.19], [5.595, 8.678, 21.848], [9.688, 3.599, 20.007], [7.063, 1.679, 23.244], [7.12, 2.947, 19.724], [4.48, 10.428, 22.144], [0.124, 8.395, 13.013], [3.106, 3.429, 23.633], [3.558, 5.253, 19.3], [8.307, 5.167, 21.656], [6.952, 3.612, 16.333], [0.673, 6.929, 23.669], [9.512, 10.484, 20.066], [3.114, 10.429, 23.616], [4.091, 3.073, 19.901], [0.336, 1.68, 21.861], [3.055, 1.69, 21.666], [7.354, 5.256, 19.542], [1.166, 5.656, 15.248], [1.812, 5.173, 23.251], [8.357, 3.428, 23.624], [9.966, 7.619, 14.793], [0.347, 8.677, 21.852], [3.52, 5.848, 17.406], [8.32, 8.678, 21.651], [5.602, 1.788, 19.199], [0.336, 2.548, 16.477], [4.8, 8.36, 17.591], [0.672, 10.423, 23.668], [0.443, 1.633, 18.732], [4.286, 4.81, 12.153], [3.089, 4.465, 15.484], [2.694, 0.662, 18.672], [10.268, 0.939, 13.844], [10.039, 7.092, 17.441], [2.072, 6.97, 14.802], [5.362, 6.858, 15.912], [10.399, 4.39, 17.258], [2.174, 2.932, 16.613], [9.133, 5.271, 12.753], [1.876, 7.581, 13.218], [4.027, 7.161, 12.668], [8.602, 3.243, 13.306], [1.891, 8.157, 15.965], [9.155, 8.483, 19.151], [2.68, 7.834, 17.872], [0.877, 9.226, 18.358], [10.624, 9.972, 14.26], [8.584, 1.738, 17.36], [2.621, 3.542, 13.645]]}, "run_times": ["melt and quench of 2 cells with the learned potential PET-MAD, 64 runs (163 atoms): 2,660 to 5,688 s each on 4 vCPUs (AMD EPYC, Intel Xeon).", "r²SCAN relaxation, 128 runs (163 atoms): 134 to 571 s each on 16 vCPUs (AMD EPYC, Intel Xeon).", "HSE06 single point, 4 runs (163 atoms): 427 to 854 s each on 16 vCPUs (AMD EPYC, Intel Xeon)."]}